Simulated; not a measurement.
{"formula": "ZrCl4", "space_group": "P2/c", "property": "electric field gradients and quadrupole couplings", "method": {"name": "r²SCAN+rVV10", "program": "dft", "known_error": "In our tests on 74 crystals, 83 quadrupole couplings of various elements lay typically 10% from the measured ones, and within 25% four times in five, though small ones can be far off."}, "notes": ["The gradients are for atoms at rest. Vzz is the tensor's principal value of largest size. A coupling is the size of eQVzz/h, for the isotope's tabulated quadrupole moment Q (Stone, IAEA, INDC(NDS)-0833, 2021). A site's number counts its element's sites in the structure's order.", "The remaining notes are on the crystal's structure and ground state.", "The gap of a halide in r²SCAN+rVV10 is typically 25 to 35% too narrow, by our tests."], "values": {"sites": {"Zr": {"Vzz_1e21_V_per_m2": -3.55, "asymmetry": 0.31, "isotope": "91Zr", "quadrupole_coupling_size_MHz": 15.1, "highest_NQR_line_MHz": 4.45}, "Cl1": {"Vzz_1e21_V_per_m2": -6.87, "asymmetry": 0.52, "Vzz_axis": "at 87° to its shortest bond (to Zr)", "isotope": "35Cl", "quadrupole_coupling_size_MHz": 13.6, "highest_NQR_line_MHz": 7.08}, "Cl2": {"Vzz_1e21_V_per_m2": 3.58, "asymmetry": 0.62, "Vzz_axis": "towards a neighbouring Zr", "isotope": "35Cl", "quadrupole_coupling_size_MHz": 7.07, "highest_NQR_line_MHz": 3.76}}}, "structure": {"cell": {"a": 6.307, "b": 7.341, "c": 6.214, "beta": 109.05}, "sites": [["Zr", "2e", 0, 0.1672, 0.25], ["Cl", "4g", 0.2306, 0.1093, 0.9973], ["Cl", "4g", 0.2572, 0.3684, 0.4852]], "relaxed_in": "r²SCAN+rVV10", "starting_structure": "a measured one from the Crystallography Open Database"}, "ground_state": {"method": "r²SCAN+rVV10", "program": "dft", "energy_above_hull_meV_per_atom": 0, "magnetic_order": "none"}, "notes_on_the_results": {"notes": ["By Löwdin's projections, Cl1's p orbital along the axis of Vzz holds 1.87 electrons, and the two across it 1.76 each on average; Cl2's p orbital along the axis of Vzz holds 1.71 electrons, and the two across it 1.81 each on average. These counts move charge from anions to cations, so they compare only between sites with like neighbours, and to about 0.03 electron. In our tests an imbalance of under 0.2 electron followed the gradient poorly."]}, "run_times": {"this_property": ["r²SCAN+rVV10 single point with electric field gradients (10 atoms, 144 k-points): 7 s on 16 vCPUs (AMD EPYC).", "r²SCAN+rVV10 single point (10 atoms, 144 k-points): 10 s on 16 vCPUs (AMD EPYC).", "Together these used 4.5 vCPU-minutes."]}}